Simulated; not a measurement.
{"formula": "Ag3SF", "space_group": "R3", "property": "Raman spectrum", "method": {"name": "harmonic modes at Γ, from force constants, Born charges and Raman tensors by perturbation theory in r²SCAN, with Placzek's formula for a powder's areas at 532 nm and 300 K, off resonance", "program": "The DFT code, with our own scripts for the modes, their symmetries and their areas", "known_error": "In our tests on 40 insulators, half of 110 measured Raman lines were met within 1.4%, and nine in ten within 7%; the line of largest area was the one that is measured strongest in 8 of 10 crystals (whose spectra we took from memory), and no efficiency was set against a measured one."}, "notes": ["Strongest means of largest area. Widths aren't calculated, and a narrow line may stand taller.", "Only a few kinds of bond are examined in naming a mode's motion, so it may also stretch others.", "Stability away from Γ wasn't calculated.", "The remaining notes are on the crystal's structure and ground state.", "r²SCAN puts Cu's and Ag's filled d levels too high, so such a compound's gap is typically 0.6 to 1.1 eV too narrow, and can close."], "caution": "Some of these results are doubtful; see the notes after them.", "values": {"lines_allowed_by_symmetry": 8, "strongest_line_cm-1": 58, "strongest_line_percent_of_area": 22, "strongest_line_efficiency_1e-9_per_cm_per_sr": 1700, "total_efficiency_1e-9_per_cm_per_sr": 7900, "lines": [{"frequency_cm-1": 52, "symmetry": "A", "area_percent_of_strongest": 50, "kinetic_energy_and_motion": "F 54%, Ag 46%"}, {"frequency_cm-1": 58, "symmetry": "E", "area_percent_of_strongest": 100, "kinetic_energy_and_motion": "Ag 97%"}, {"frequency_cm-1": 62, "symmetry": "A", "area_percent_of_strongest": 80, "kinetic_energy_and_motion": "Ag 86%"}, {"frequency_cm-1": 76, "symmetry": "E", "area_percent_of_strongest": 65, "kinetic_energy_and_motion": "Ag 88%"}, {"frequency_cm-1": 132, "symmetry": "A", "area_percent_of_strongest": 24, "kinetic_energy_and_motion": "Ag 62%, F 36%"}, {"frequency_cm-1": 226, "symmetry": "E", "area_percent_of_strongest": 12, "kinetic_energy_and_motion": "F 48%, S 36%, Ag 15%; stretches Ag–F"}, {"frequency_cm-1": 290, "symmetry": "A", "area_percent_of_strongest": 79, "kinetic_energy_and_motion": "S 80%, Ag 20%"}, {"frequency_cm-1": 291, "symmetry": "E", "area_percent_of_strongest": 44, "kinetic_energy_and_motion": "S 44%, F 43%; stretches Ag–F"}], "optical_modes_by_where_symmetry_allows_them": {"Raman and infrared": "4A + 4E"}, "mean_electronic_permittivity": 6.49}, "structure": {"cell": {"a": 6.124, "c": 8.911}, "sites": [["Ag", "9b", 0.0073, 0.2827, 0], ["S", "3a", 0, 0, 0.2002], ["F", "3a", 0, 0, 0.6123]], "relaxed_in": "r²SCAN", "starting_structure": "a calculated one, made by putting other elements into a structure from the Materials Project or the Crystallography Open Database and relaxing it with the learned potential PET-OMat"}, "ground_state": {"method": "r²SCAN", "program": "dft", "energy_above_hull_meV_per_atom": 27, "magnetic_order": "none"}, "notes_on_the_results": {"notes": ["The line at 62 cm⁻¹ is 80% as strong as the strongest, so the calculation's error could make them change places.", "With a least direct gap of only 0.88 eV in r²SCAN, the Raman strengths are rough, and in our test a gap of 1.2 eV gave ZnO the wrong strongest line. They grow fast as a gap narrows, so any error in the gap shows in them, and a laser of 2.33 eV that is near the real gap, or above it, gives other strengths, by resonance.", "Polar modes are given at their transverse frequencies, with only the Raman area that is scattered within about 15 cm⁻¹ of those. Their longitudinal and oblique waves scatter at other frequencies, up to 303 cm⁻¹, and are left out of the lines, the total and the shares.", "The remaining notes are on the crystal's structure and ground state.", "The crystal's relaxation moved far from the starting structure.", "Another structure of this formula, one from Alexandria in space group P2_1/c, lies 20 meV per atom below the crystal."]}, "run_times": {"this_property": ["r²SCAN DFPT Γ-point phonons, permittivity and Born charges with their ground state (5 atoms, 250 k-points, further k-points of its own for the field's response): 3.3 min on 4 vCPUs (Intel Xeon Platinum 8175M).", "r²SCAN DFPT Γ-point phonons with their ground state (5 atoms, 896 k-points): 2.0 min on 4 vCPUs (Intel Xeon 6975P-C).", "r²SCAN DFPT Raman tensors and χ⁽²⁾ with their ground state (5 atoms, 5×5×5 k-mesh, 9×9×9 k-mesh for the density and further k-points of its own for the field's response): 3.6 min on 16 vCPUs (AMD EPYC).", "Together these used 79 vCPU-minutes."]}}